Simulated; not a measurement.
{"formula": "Ir2Si", "space_group": "Pnma", "property": "plasma frequency and Fermi velocity", "method": {"name": "r²SCAN", "program": "The DFT code and BoltzTraP2 26.3.1", "known_error": "In our tests on 28 metals, its plasma frequencies missed the measured ones by 13% in the median and were mostly too high, most of all in the magnets Fe and FeSn, at 1.7 and 2.6 times the measured."}, "notes": ["BoltzTraP2 interpolated the bands from 560 irreducible k-points. The sums over the Fermi surface are at 300 K, without spin–orbit coupling. The plasma frequency is Drude's, unscreened. All electrons are taken to have one mean free path λ, which isn't calculated. Correlations that make electrons heavier are left out.", "The remaining notes are on the crystal's structure and ground state.", "A real form can lie above another if it is made at high pressure or temperature. DFT can also misrank two forms, as r²SCAN puts rutile above anatase, and hcp Co above bcc."], "caution": "The crystal's structure or ground state is in some doubt; see the notes after the results.", "values": {"plasma_frequency_eV": 3.18, "rms_fermi_velocity_1e5_m_per_s": 3.45, "resistivity_times_mean_free_path_1e-16_ohm_m2": 17.8, "lowest_plasma_frequency_eV": 2.72, "highest_plasma_frequency_eV": 3.43, "resistivity_times_mean_free_path_along_best_axis_1e-16_ohm_m2": 15.4, "resistivity_times_mean_free_path_along_worst_axis_1e-16_ohm_m2": 24.5}, "structure": {"cell": {"a": 5.281, "b": 3.985, "c": 7.669}, "sites": [["Ir", "4c", 0.0232, 0.25, 0.2], ["Ir", "4c", 0.1603, 0.25, 0.574], ["Si", "4c", 0.2064, 0.25, 0.8989]], "relaxed_in": "r²SCAN", "starting_structure": "a calculated one from the Materials Project"}, "ground_state": {"method": "r²SCAN", "program": "dft", "energy_above_hull_meV_per_atom": 75, "magnetic_order": "none"}, "notes_on_the_results": {"notes": ["The plasma frequency is 3.43 eV along a, 3.35 along b and 2.72 along c, with a root mean square of 3.18.", "The resistivity times λ is 15.4 × 10⁻¹⁶ Ω m² along b, 15.8 along a and 24.5 along c, with a harmonic mean of 17.8.", "The remaining notes are on the crystal's structure and ground state.", "Another structure of this formula, one from Alexandria in space group Fm-3m, lies 43 meV per atom below the crystal."]}, "run_times": {"this_property": ["r²SCAN single point with band energies, 5 runs (12 atoms, 280 k-points): from 13 s (bands at 96 k-points) to 47 s (bands at 560 k-points) on 16 vCPUs, summing to 2.1 min.", "BoltzTraP2, band interpolation and Boltzmann transport, 3 runs (12 atoms): from 3 s (7 bands, 96 irreducible k-points) to 5 s (8 bands, 560 irreducible k-points) on 4 vCPUs (AMD EPYC), summing to 12 s.", "Together these used 35 vCPU-minutes."]}}